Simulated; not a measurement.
{"formula": "C5H9NOS", "space_group": "P2_1/c", "property": "spin–orbit splittings at the band edges", "method": {"name": "r²SCAN with spin–orbit coupling", "program": "dft", "known_error": "In our tests on 11 semiconductors with no atom heavier than tellurium, r²SCAN's split-off energies were typically 5% under the measured ones (in Carrier and Wei, arXiv:cond-mat/0403409), while its gaps are usually too narrow, and its spin splittings have had only one test against measurement (Sakano et al., arXiv:1205.3005)."}, "notes": ["The bands, and so the gap, were made self-consistent with spin–orbit coupling, with no atom moved.", "The crystal has an inversion, which with time reversal keeps every level twofold, so no band's spins are split.", "Coordinates of k are in the reciprocal axes of the conventional cell.", "The remaining notes are on the crystal's structure and ground state.", "In a crystal of molecules, the gap in r²SCAN+rVV10 was typically 35 to 45% narrower than by G₀W₀ in our tests."], "structure": {"cell": {"a": 5.553, "b": 16.665, "c": 8.429, "beta": 122.18}, "sites": [["C", "4e", 0.0625, 0.1577, 0.3729], ["C", "4e", 0.2206, 0.6259, 0.2887], ["C", "4e", 0.221, 0.6222, 0.5649], ["C", "4e", 0.3756, 0.576, 0.2199], ["C", "4e", 0.4075, 0.6926, 0.424], ["H", "4e", 0.0271, 0.1935, 0.4672], ["H", "4e", 0.0653, 0.5259, 0.3812], ["H", "4e", 0.207, 0.1086, 0.453], ["H", "4e", 0.1648, 0.1956, 0.3196], ["H", "4e", 0.2462, 0.5248, 0.1378], ["H", "4e", 0.3589, 0.7522, 0.3615], ["H", "4e", 0.3662, 0.1788, 0.0078], ["H", "4e", 0.4182, 0.6121, 0.1295], ["H", "4e", 0.4237, 0.0535, 0.1625], ["O", "4e", 0.3421, 0.6926, 0.5707], ["N", "4e", 0.1727, 0.5795, 0.4181], ["S", "4e", 0.1479, 0.5979, 0.7273]], "relaxed_in": "r²SCAN+rVV10", "starting_structure": "a measured one from the Crystallography Open Database"}, "values": {"r²SCAN_gap_without_the_coupling_eV": 4.18, "r²SCAN_gap_with_the_coupling_eV": 4.17, "valence_top_at": "near k = (0.08, 0, −0.08)", "conduction_bottom_at": "zone-boundary point k = (0.5, 0, 0)", "valence_spin_splitting_meV": 0, "valence_spin_splitting_coefficient_α_eV_Å": 0, "conduction_spin_splitting_meV": 0, "conduction_spin_splitting_coefficient_α_eV_Å": 0}, "ground_state": {"method": "r²SCAN+rVV10", "program": "dft", "energy_above_hull_meV_per_atom": 137, "magnetic_order": "none"}, "notes_on_the_results": {"notes": ["Without the coupling, neither edge is a threefold level that lies clear of the other bands, so no split-off energy is given.", "The remaining notes are on the crystal's structure and ground state.", "Its volume ends 6% smaller than in the measured structure from which it began. The calculation leaves out thermal and zero-point expansion."]}, "run_times": {"this_property": ["r²SCAN single point, 2 runs (68 atoms): 7 s (16 k-points) and 18 s (72 k-points) on 16 vCPUs (Intel Xeon).", "r²SCAN single point with band energies, 2 runs (68 atoms, 16 k-points): 15 s (bands at 11 k-points) and 23 s (bands at 45 k-points) on 16 vCPUs (Intel Xeon).", "r²SCAN+SOC single point with band energies (68 atoms, 16 k-points, with a search for the band edges over many further k-points): 46 s on 16 vCPUs (Intel Xeon).", "Together these used 29 vCPU-minutes."]}}